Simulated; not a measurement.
{"formula": "TiNbNi", "space_group": "Ima2", "property": "plasma frequency and Fermi velocity", "method": {"name": "r²SCAN", "program": "The DFT code and BoltzTraP2 26.3.1", "known_error": "In our tests on 28 metals, its plasma frequencies missed the measured ones by 13% in the median and were mostly too high, most of all in the magnets Fe and FeSn, at 1.7 and 2.6 times the measured."}, "notes": ["BoltzTraP2 interpolated the bands from 911 irreducible k-points. The sums over the Fermi surface are at 300 K, without spin–orbit coupling. The plasma frequency is Drude's, unscreened. All electrons are taken to have one mean free path λ, which isn't calculated. Correlations that make electrons heavier are left out."], "values": {"plasma_frequency_eV": 3.14, "rms_fermi_velocity_1e5_m_per_s": 2.39, "resistivity_times_mean_free_path_1e-16_ohm_m2": 13.1, "lowest_plasma_frequency_eV": 3.05, "highest_plasma_frequency_eV": 3.26, "resistivity_times_mean_free_path_along_best_axis_1e-16_ohm_m2": 12.8, "resistivity_times_mean_free_path_along_worst_axis_1e-16_ohm_m2": 13.3}, "structure": {"cell": {"a": 4.856, "b": 6.092, "c": 6.106}, "sites": [["Ti", "4b", 0.25, 0.1598, 0], ["Nb", "4b", 0.25, 0.6557, 0.1836], ["Ni", "4a", 0, 0, 0.3377]], "relaxed_in": "r²SCAN", "starting_structure": "a calculated one from the Alexandria database"}, "ground_state": {"method": "r²SCAN", "program": "dft", "energy_above_hull_meV_per_atom": 36, "magnetic_order": "none"}, "notes_on_the_results": {"notes": ["The plasma frequency is 3.26 eV along c, 3.10 along a and 3.05 along b, with a root mean square of 3.14. On their own k-mesh, these sums have 1.00 states per eV and atom at the Fermi level.", "The resistivity times λ is 12.8 × 10⁻¹⁶ Ω m² along a, 13.1 along b and 13.3 along c, with a harmonic mean of 13.1.", "The remaining notes are on the crystal's structure and ground state.", "Another structure of this formula, one from Alexandria in space group Fmmm, lies 14 meV per atom below the crystal."]}, "run_times": {"this_property": ["r²SCAN single point with band energies, 3 runs (6 atoms, 500 k-points): from 23 s (bands at 136 k-points) to 43 s (bands at 320 k-points) on 4 vCPUs (AMD EPYC), summing to 1.8 min.", "r²SCAN single point with band energies, 2 runs (6 atoms, 500 k-points): 14 s (bands at 390 k-points) and 17 s (bands at 911 k-points) on 16 vCPUs (AMD EPYC).", "BoltzTraP2, band interpolation and Boltzmann transport, 3 runs (6 atoms, 6 bands): from 4 s (136 irreducible k-points) to 6 s (911 irreducible k-points) on 4 vCPUs (AMD EPYC), summing to 14 s.", "Together these used 16 vCPU-minutes."]}}